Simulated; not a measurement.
{"formula": "Ca2B8O13(OH)2", "space_group": "P-1", "property": "relaxed structure and formation energy", "method": {"name": "r²SCAN", "program": "dft", "known_error": "On oxides and halides in our tests, it missed measured formation enthalpies by 0.07 eV per atom and volumes by 1% on average. Its competing phases and elements may have used one too. Put on one zero, their energies agreed within 0.13 meV per atom in nine of ten, but about one magnetic run in fifty ended in another state."}, "notes": ["The hull is built from a list of measured and predicted phases of these elements, in the same method. Most of those were relaxed by a learned potential and then loosely by DFT, which in a few left the potential's cell as it was.", "A label such as Ca1 counts that element's sites, in the structure's order.", "The formation energy is relative to fcc Ca, H₂ molecules, α-rhombohedral B and O₂ molecules.", "Our list of phases has no other structure of this formula, so none was compared.", "The gap in r²SCAN is typically 20 to 30% too narrow, by our tests."], "values": {"formation_energy_eV_per_atom": -2.617, "energy_above_hull_meV_per_atom": 0, "cohesive_energy_eV_per_atom": 6.36, "band_gap_eV": 6.2, "gap_is_direct": false, "least_direct_gap_eV": 6.29, "density_g_per_cm3": 2.58, "volume_Å3_per_atom": 9.75, "magnetic_order": "none", "dimensions_of_bonding": 3, "is_polar": false, "nearest_neighbours_Å": {"H–O": 0.97, "B–O": 1.35, "Ca–O": 2.37}, "neighbours": {"Ca1": "10 O (9 at 2.46 to 2.72 and 1 at 3.12 Å)", "Ca2": "8 O at 2.37 to 2.70 Å [1 more O at 2.99 Å]", "H1": "1 O at 0.97 Å, facing 1 O at 2.00 Å (O–H···O 152°)", "H2": "1 O at 0.97 Å, facing 1 O at 1.82 Å (O–H···O 151°)", "B1, B3, B4 and B7": "4 O at 1.43 to 1.51 Å", "B2, B5, B6 and B8": "3 O at 1.35 to 1.40 Å", "O1": "2 B at 1.37 and 1.48 Å (123° apart) and 2 Ca at 2.62 and 3.12 Å", "O2": "2 B at 1.45 Å (124° apart) and 2 Ca at 2.47 and 2.70 Å", "O3, O4, O7, O8, O10, O11, O12 and O13": "2 B at 1.35 to 1.51 Å (118 to 131° apart) and 1 Ca at 2.38 to 2.56 Å", "O5": "1 H at 0.97 Å, 1 B at 1.51 Å and 2 Ca at 2.47 and 2.51 Å", "O6": "1 H at 0.97 Å, 1 B at 1.45 Å and 1 Ca at 2.37 Å", "O9": "2 B at 1.39 and 1.49 Å (119° apart) and 2 Ca at 2.41 and 2.72 Å", "O14": "2 B at 1.35 and 1.46 Å (131° apart) and 1 Ca at 2.67 Å", "O15": "2 B at 1.37 and 1.46 Å (129° apart)"}, "shortest_distances_of_other_pairs_Å": {"Ca–B": 2.95}, "lowest_mixture_of_other_formulas": [{"formula": "Ca2B6O11", "space_group": "P2_1/c", "share_of_atoms": 0.422, "formation_energy_eV_per_atom": -2.857, "structure_is_from": "the Materials Project"}, {"formula": "CaB8O11(OH)4", "space_group": "P2_1", "share_of_atoms": 0.415, "formation_energy_eV_per_atom": -2.362, "structure_is_from": "the Materials Project"}, {"formula": "CaB3O5(OH)", "space_group": "Pna2_1", "share_of_atoms": 0.163, "formation_energy_eV_per_atom": -2.617, "structure_is_from": "the Materials Project"}], "energy_above_that_mixture_meV_per_atom": -4}, "measured": ["Measured at an unlisted temperature: a = 6.441 Å, b = 9.354 Å, c = 10.011 Å, α = 116.85°, β = 90.55° and γ = 99.28° (Zhurnal Strukturnoi Khimii 17, 489, 1976; COD 1528228). The relaxed volume is 0.5% smaller. In the measured cell, the relaxed fractional coordinates put every atom but H within 0.06 Å of its measured place, and every H within 0.25 Å. A measured place of H is often rough, above all where it was found with X-rays, which hardly see H and put it too near the atom that it is bonded to.", "Measured: volume 9.79 Å³/atom (diffraction)."], "structure": {"cell": {"a": 6.419, "b": 9.333, "c": 10.029, "alpha": 116.96, "beta": 90.79, "gamma": 99.08}, "sites": [["Ca", "2i", 0.0137, 0.176, 0.2196], ["Ca", "2i", 0.3262, 0.1833, 0.6699], ["H", "2i", 0.3265, 0.1421, 1.0036], ["H", "2i", 0.3393, 0.3616, 0.9911], ["B", "2i", 0.0682, 0.1921, 0.9218], ["B", "2i", 0.0811, 0.4036, 0.6272], ["B", "2i", 0.2286, 0.8278, 0.472], ["B", "2i", 0.247, 0.9411, 0.2798], ["B", "2i", 0.2653, 0.532, 0.3437], ["B", "2i", 0.2887, 0.7395, 0.0212], ["B", "2i", 0.4206, 0.6097, 0.7604], ["B", "2i", 0.4399, 0.8419, 0.6886], ["O", "2i", 0.0015, 0.2398, 0.5529], ["O", "2i", 0.0262, 0.9179, 0.2297], ["O", "2i", 0.0496, 0.4846, 0.3495], ["O", "2i", 0.0926, 0.7464, 0.9722], ["O", "2i", 0.1767, 0.0957, 0.9798], ["O", "2i", 0.2202, 0.3207, 0.9146], ["O", "2i", 0.2795, 0.9533, 0.4274], ["O", "2i", 0.2879, 0.4469, 0.6781], ["O", "2i", 0.2991, 0.908, 0.6356], ["O", "2i", 0.3387, 0.7236, 0.721], ["O", "2i", 0.3479, 0.1022, 0.2863], ["O", "2i", 0.3504, 0.6926, 0.3938], ["O", "2i", 0.3555, 0.8119, 0.1718], ["O", "2i", 0.3626, 0.4024, 0.2808], ["O", "2i", 0.4313, 0.6687, 0.923]], "relaxed_in": "r²SCAN", "before_relaxation": {"source": "a measured one from the Crystallography Open Database", "space_group": "P-1", "cell": {"a": 6.441, "b": 9.354, "c": 10.011, "alpha": 116.85, "beta": 90.55, "gamma": 99.28}, "sites": [["Ca", "2i", 0.0137, 0.1762, 0.2216], ["Ca", "2i", 0.3266, 0.184, 0.6692], ["H", "2i", 0.292, 0.136, 0.999], ["H", "2i", 0.308, 0.371, 0.985], ["B", "2i", 0.0685, 0.1939, 0.922], ["B", "2i", 0.0813, 0.4038, 0.6246], ["B", "2i", 0.228, 0.8277, 0.4743], ["B", "2i", 0.2456, 0.9393, 0.2796], ["B", "2i", 0.2654, 0.532, 0.3447], ["B", "2i", 0.2872, 0.7374, 0.0209], ["B", "2i", 0.4205, 0.6085, 0.7596], ["B", "2i", 0.4426, 0.8428, 0.6897], ["O", "2i", 0.0013, 0.2405, 0.5475], ["O", "2i", 0.0249, 0.9157, 0.2303], ["O", "2i", 0.0493, 0.4836, 0.3491], ["O", "2i", 0.0926, 0.7459, 0.9715], ["O", "2i", 0.1758, 0.097, 0.9789], ["O", "2i", 0.2184, 0.3229, 0.9138], ["O", "2i", 0.2779, 0.9524, 0.4283], ["O", "2i", 0.2875, 0.4461, 0.6746], ["O", "2i", 0.3011, 0.9096, 0.6378], ["O", "2i", 0.34, 0.724, 0.7214], ["O", "2i", 0.3454, 0.1008, 0.2857], ["O", "2i", 0.3504, 0.6925, 0.3956], ["O", "2i", 0.3542, 0.81, 0.1716], ["O", "2i", 0.3623, 0.4027, 0.2813], ["O", "2i", 0.4284, 0.6645, 0.9219]]}}, "notes_on_the_results": {"notes": ["DFT reaches this structure both by itself and after a learned potential has taken the relaxation's first steps. No distortion of lower symmetry was looked for, except any that an order of spins or orbitals brings, so the crystal may be unstable against one.", "Through its 10 O, Ca1 shares edges with 2 Ca and 6 B, and corners with 1 Ca and 6 B. Through its 8 O, Ca2 shares edges with 1 Ca and 3 B, and corners with 1 Ca and 9 B. Through its 3 to 4 O, each B shares edges with 0 to 3 Ca, and corners with 0 to 3 Ca and 2 to 4 B (B–O–B 118 to 131°).", "The relaxed crystal is itself among the listed phases, one from the Materials Project, and the Materials Project or the COD lists a sample in its space group.", "No moments survive from a start with parallel spins.", "The band gap is indirect, from a point near k = (0.4, 0.25, 0) to Γ. The least direct gap lies at Γ. Here k is in the reciprocal axes of the conventional cell."]}, "run_times": {"relaxation_and_ground_state": ["The learned potential PET-MAD, first guess at the structure, which DFT may not use (54 atoms): 23 s on 4 vCPUs (AMD EPYC).", "r²SCAN single point, 3 runs (54 atoms): from 20 s (24 k-points, spin-polarised) to 33 s (80 k-points) on 16 vCPUs (AMD EPYC), summing to 77 s.", "r²SCAN relaxation, 2 runs (54 atoms): 17 s (12 k-points, 8 steps) and 21 s (24 k-points, 6 steps) on 16 vCPUs (AMD EPYC).", "r²SCAN single point with band energies, 2 runs (54 atoms, 24 k-points): 19 s (bands at 22 k-points) and 21 s (bands at 53 k-points) on 16 vCPUs (AMD EPYC).", "Together these used 43 vCPU-minutes."]}}